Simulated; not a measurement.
{"material": "amorphous Pr₀.₇Al₀.₃O₁.₅ on Ge₇Sn", "family": "amorphous insulators on silicon, germanium and other cubic channels", "design": {"channel": "Ge7Sn", "host": "Pr", "guest": "Al", "share": 0.3, "nitrogen": 0}, "what": "one periodic stack of amorphous Pr₀.₇Al₀.₃O₁.₅ and Ge₇Sn(001), with two interfaces", "formula": "Al15Pr35Sn12Ge76O91", "method": "A stack is periodic, with two abrupt interfaces on Ge₇Sn(001), and has no native oxide, interlayer, hydrogen or fixed charge. The insulator has just enough extra anions to take the electrons of the faces' cut bonds. The channel is an unstrained, ordered cell of eight atoms, and not a random alloy. The insulator was melted and quenched between the faces by the learned potential PET-MAD, with every mass set to 25 u, under restraints that keep the channel whole, its back bonds free of anions, the anions apart and the film unpolarised. Then r²SCAN relaxed it for up to about eight steps at one k-point, with the channel's inner planes held, and lined up the two sides by the potentials at their atoms. The insulator's edges are medians over 6 cells of the glass alone, which PET-MAD quenched and r²SCAN relaxed. They are from PBE0 with 1/ε∞ of exact exchange, in one snapshot of PET-MAD's zero-point and 300 K vibrations. The channel's edges are HSE06's at r²SCAN's lattice, with the valence edge raised as spin–orbit coupling raises r²SCAN's. The code is our DFT code, but for the channel's lattice and spin–orbit shift and the glass's ε∞, which are VASP's.", "check_against_measurements": {"summary": "This method failed its check, against internal photoemission from one group on 12 channels and photoemission from seven groups on silicon. Between channels, a change in the insulator's conduction edge over the channel's valence edge was 0.68 eV off (root mean square), where 0.5 was allowed and predicting no change gives 0.70. A change of insulator was 0.69 eV off for electrons, against 0.64, and 0.87 for holes, against 0.92. Without silica, both were about twice as far off as predicting no change. Against internal photoemission, the conduction edges of insulators other than silica lay 0.5 eV too low on silicon, on average, and 0.5 eV too high on germanium. Barriers for holes were 0.7 eV too high on average, and Al₂O₃'s and HfO₂'s on silicon 0.9 to 2.3 eV too high. Nine of the alloy channels weren't compared, SiGe among them. The channel's gap, which the barrier for electrons subtracts, is unchecked, as are the density, the permittivity and the bonds.", "properties": {}}, "known_limit": "Where our DFT code holds a lanthanide's 4f shell in the core, it uses pslibrary's PAW files with an added f projector. That projector was set by agreement with VASP, so a repeat in VASP isn't wholly independent.", "caveats": ["The potential feels no long-range field, and it sets where the ions near the interface end up, and so the interface's dipole. Melting eight pairs again in r²SCAN moved their mean barriers by up to 0.7 eV, and the standard errors leave that out.", "A stack has a gap if r²SCAN gives it over 0.3 eV at its one k-point. The others are averaged in, and the mean is unsound if they are the majority.", "The learned potential treated Pr as La. DFT has Pr with its 4f shell in the core, so the edges leave out any 4f levels.", "By our own rule, a cell is partly crystallised if its cations' strongest Bragg peak is over half a perfect crystal's. Glassy ones have 0.15 to 0.4 of it, and some lie between.", "The hybrid's gaps of these glasses can miss those of real films by about 2 eV either way. Silica's is 9.9 eV against a measured 8.9 (Afanas'ev and Stesmans, 2000)."], "caution": "Some of these results are doubtful; see the notes after them.", "this_stack": {"electron_barrier_ev": 3.233, "hole_barrier_ev": 2.094, "r2scan_gap_at_one_k_point_ev": 0.497}, "mean_of_all_stacks": {"electron_barrier_ev": 3.337, "hole_barrier_ev": 1.992, "percent_with_a_gap": 80.0}, "partly_crystallised": false, "strongest_bragg_peak_of_the_cations": 0.199, "mean_atom_of_the_channel_faces": {"bonds_to_insulator_anions": 2.0, "bonds_to_insulator_cations": 0.0, "bonds_along_the_face": 0.0, "share_with_under_four_bonds": 0.0}, "largest_force_left_ev_angstrom": 0.371, "quench_ps": 14.1, "structure_from_learned_potential": {"lattice_angstrom": [[11.592, 0.0, 0.0], [0.0, 11.592, 0.0], [0.0, 0.0, 33.359]], "sites_fractional": [["Ge", 0.0434, 0.0319, 0.4434], ["Ge", 0.2371, 0.2544, 0.4405], ["Ge", 0.0326, 0.5157, 0.4354], ["Ge", 0.2291, 0.735, 0.4369], ["Ge", 0.5264, 0.9917, 0.4407], ["Ge", 0.7114, 0.225, 0.4395], ["Ge", 0.5228, 0.5206, 0.4432], ["Ge", 0.7314, 0.7399, 0.4406], ["Ge", 0.1288, 0.3739, 0.3914], ["Sn", 0.3802, 0.1232, 0.3988], ["Ge", 0.1269, 0.8821, 0.3956], ["Sn", 0.3812, 0.624, 0.3932], ["Ge", 0.6154, 0.3728, 0.3959], ["Sn", 0.8779, 0.1237, 0.3983], ["Ge", 0.6361, 0.8754, 0.3922], ["Sn", 0.8741, 0.6235, 0.3943], ["Ge", 0.0006, 0.2538, 0.3492], ["Ge", 0.2508, 0.9983, 0.3501], ["Ge", 0.003, 0.7582, 0.3498], ["Ge", 0.2492, 0.4966, 0.3478], ["Ge", 0.4988, 0.253, 0.3494], ["Ge", 0.7544, 0.999, 0.3486], ["Ge", 0.5067, 0.7573, 0.3483], ["Ge", 0.7438, 0.492, 0.3497], ["Ge", 0.125, 0.125, 0.3055], ["Ge", 0.375, 0.375, 0.3055], ["Ge", 0.125, 0.625, 0.3055], ["Ge", 0.375, 0.875, 0.3055], ["Ge", 0.625, 0.125, 0.3055], ["Ge", 0.875, 0.375, 0.3055], ["Ge", 0.625, 0.625, 0.3055], ["Ge", 0.875, 0.875, 0.3055], ["Ge", 0.0041, 0.9959, 0.2635], ["Ge", 0.2459, 0.2541, 0.2635], ["Ge", 0.0041, 0.4959, 0.2635], ["Ge", 0.2459, 0.7541, 0.2635], ["Ge", 0.5041, 0.9959, 0.2635], ["Ge", 0.7459, 0.2541, 0.2635], ["Ge", 0.5041, 0.4959, 0.2635], ["Ge", 0.7459, 0.7541, 0.2635], ["Ge", 0.125, 0.375, 0.2186], ["Sn", 0.375, 0.125, 0.2186], ["Ge", 0.125, 0.875, 0.2186], ["Sn", 0.375, 0.625, 0.2186], ["Ge", 0.625, 0.375, 0.2186], ["Sn", 0.875, 0.125, 0.2186], ["Ge", 0.625, 0.875, 0.2186], ["Sn", 0.875, 0.625, 0.2186], ["Ge", 0.0041, 0.2541, 0.1737], ["Ge", 0.2459, 0.9959, 0.1737], ["Ge", 0.0041, 0.7541, 0.1737], ["Ge", 0.2459, 0.4959, 0.1737], ["Ge", 0.5041, 0.2541, 0.1737], ["Ge", 0.7459, 0.9959, 0.1737], ["Ge", 0.5041, 0.7541, 0.1737], ["Ge", 0.7459, 0.4959, 0.1737], ["Ge", 0.125, 0.125, 0.1318], ["Ge", 0.375, 0.375, 0.1318], ["Ge", 0.125, 0.625, 0.1318], ["Ge", 0.375, 0.875, 0.1318], ["Ge", 0.625, 0.125, 0.1318], ["Ge", 0.875, 0.375, 0.1318], ["Ge", 0.625, 0.625, 0.1318], ["Ge", 0.875, 0.875, 0.1318], ["Ge", 0.0083, 0.9931, 0.0881], ["Ge", 0.2424, 0.2573, 0.0887], ["Ge", 0.9948, 0.5067, 0.089], ["Ge", 0.2519, 0.7493, 0.0917], ["Ge", 0.5022, 0.9973, 0.0896], ["Ge", 0.7523, 0.2469, 0.0897], ["Ge", 0.5104, 0.4899, 0.0897], ["Ge", 0.7432, 0.7588, 0.0861], ["Ge", 0.114, 0.3814, 0.0468], ["Sn", 0.3781, 0.1296, 0.0445], ["Ge", 0.1419, 0.8731, 0.047], ["Sn", 0.3807, 0.621, 0.0471], ["Ge", 0.637, 0.3731, 0.046], ["Sn", 0.8732, 0.1144, 0.042], ["Ge", 0.6149, 0.8794, 0.0414], ["Sn", 0.8762, 0.6381, 0.0381], ["Ge", 0.9737, 0.2802, 0.0029], ["Ge", 0.2782, 0.9718, 0.0004], ["Ge", 0.0473, 0.7471, 0.9986], ["Ge", 0.2284, 0.5134, 0.0045], ["Ge", 0.5297, 0.2414, 0.0011], ["Ge", 0.7166, 0.0179, 0.9954], ["Ge", 0.4784, 0.7643, 0.9981], ["Ge", 0.7618, 0.479, 0.9979], ["O", 0.1013, 0.9552, 0.7979], ["Al", 0.3732, 0.4555, 0.7088], ["O", 0.1756, 0.302, 0.809], ["O", 0.6882, 0.5071, 0.9535], ["Al", 0.1662, 0.6879, 0.5228], ["O", 0.0334, 0.0916, 0.888], ["Pr", 0.4948, 0.4837, 0.9227], ["O", 0.0175, 0.721, 0.5242], ["O", 0.907, 0.3688, 0.6767], ["Pr", 0.4724, 0.723, 0.5125], ["O", 0.0286, 0.5264, 0.8488], ["Pr", 0.2413, 0.2239, 0.7443], ["O", 0.512, 0.4942, 0.6928], ["O", 0.7868, 0.775, 0.4887], ["O", 0.2391, 0.7555, 0.5661], ["O", 0.6254, 0.2449, 0.536], ["Al", 0.5757, 0.1073, 0.5216], ["O", 0.2111, 0.1084, 0.6852], ["O", 0.2697, 0.3692, 0.6846], ["Pr", 0.6055, 0.201, 0.6542], ["O", 0.0951, 0.5664, 0.758], ["Pr", 0.0959, 0.3754, 0.5337], ["Pr", 0.0457, 0.7028, 0.82], ["O", 0.4496, 0.2291, 0.6037], ["O", 0.6215, 0.1018, 0.4684], ["Al", 0.2124, 0.6583, 0.7469], ["Al", 0.4572, 0.0808, 0.5867], ["Pr", 0.8784, 0.2053, 0.7207], ["O", 0.2263, 0.0369, 0.9562], ["Pr", 0.4114, 0.5232, 0.8143], ["O", 0.5261, 0.1107, 0.8557], ["O", 0.43, 0.8998, 0.7351], ["Pr", 0.5036, 0.7997, 0.8903], ["Pr", 0.7459, 0.7797, 0.8184], ["O", 0.8289, 0.64, 0.5857], ["Pr", 0.1508, 0.9229, 0.8998], ["O", 0.8283, 0.4524, 0.7561], ["Pr", 0.0113, 0.0044, 0.6488], ["O", 0.6164, 0.6443, 0.4585], ["O", 0.4499, 0.7857, 0.6497], ["O", 0.8654, 0.276, 0.8934], ["Al", 0.2284, 0.3158, 0.8567], ["O", 0.9858, 0.4668, 0.4822], ["O", 0.0631, 0.6863, 0.6137], ["O", 0.9671, 0.983, 0.7187], ["O", 0.8786, 0.3563, 0.5479], ["Pr", 0.2363, 0.2391, 0.6285], ["O", 0.9269, 0.6056, 0.9226], ["O", 0.6877, 0.2828, 0.7156], ["Pr", 0.5602, 0.262, 0.765], ["Pr", 0.6787, 0.1845, 0.9005], ["Al", 0.9148, 0.6889, 0.6264], ["O", 0.1394, 0.6277, 0.9827], ["O", 0.9286, 0.838, 0.8593], ["O", 0.3516, 0.1002, 0.7966], ["O", 0.0475, 0.171, 0.6167], ["O", 0.6275, 0.3676, 0.8895], ["Pr", 0.8882, 0.2907, 0.6147], ["Al", 0.0383, 0.8951, 0.7536], ["O", 0.9054, 0.6183, 0.6744], ["Pr", 0.9978, 0.3939, 0.7941], ["O", 0.7935, 0.5845, 0.827], ["Pr", 0.8135, 0.7898, 0.7061], ["O", 0.3855, 0.3785, 0.7557], ["O", 0.4614, 0.5094, 0.4909], ["O", 0.4924, 0.901, 0.4804], ["O", 0.6942, 0.7501, 0.8846], ["Al", 0.1362, 0.8144, 0.5995], ["O", 0.1628, 0.7326, 0.8765], ["O", 0.8999, 0.2072, 0.7906], ["O", 0.5605, 0.8729, 0.8267], ["O", 0.3014, 0.5954, 0.7102], ["O", 0.463, 0.2918, 0.9567], ["O", 0.6831, 0.4796, 0.5369], ["Pr", 0.4197, 0.338, 0.5371], ["O", 0.8712, 0.3777, 0.9812], ["O", 0.5973, 0.4531, 0.7935], ["O", 0.6326, 0.1435, 0.9773], ["O", 0.6976, 0.3818, 0.6305], ["O", 0.119, 0.3266, 0.8947], ["O", 0.3014, 0.1946, 0.8783], ["O", 0.1457, 0.1396, 0.4625], ["Pr", 0.9132, 0.8756, 0.5352], ["O", 0.2625, 0.7649, 0.4884], ["Al", 0.7381, 0.3406, 0.5261], ["O", 0.3012, 0.6817, 0.79], ["O", 0.0619, 0.3117, 0.7327], ["Pr", 0.5107, 0.7027, 0.7059], ["O", 0.0397, 0.8309, 0.9546], ["O", 0.9171, 0.8117, 0.7721], ["O", 0.57, 0.728, 0.568], ["O", 0.7718, 0.3119, 0.4758], ["O", 0.0157, 0.9813, 0.4921], ["O", 0.6212, 0.0541, 0.7746], ["O", 0.6479, 0.9015, 0.7043], ["Al", 0.0036, 0.2305, 0.9071], ["Pr", 0.7372, 0.4823, 0.6915], ["Pr", 0.2191, 0.05, 0.5364], ["O", 0.4974, 0.1287, 0.7119], ["O", 0.0635, 0.9306, 0.5757], ["Pr", 0.3085, 0.8966, 0.7905], ["O", 0.4241, 0.122, 0.5292], ["O", 0.3204, 0.4328, 0.8679], ["O", 0.5134, 0.0217, 0.6343], ["O", 0.7422, 0.0335, 0.8503], ["Pr", 0.0671, 0.4729, 0.6894], ["O", 0.0455, 0.2312, 0.9594], ["O", 0.811, 0.1388, 0.6541], ["Al", 0.6099, 0.0168, 0.825], ["O", 0.5122, 0.693, 0.9535], ["O", 0.8684, 0.8363, 0.6371], ["O", 0.4204, 0.4895, 0.5839], ["O", 0.3779, 0.8704, 0.9779], ["Pr", 0.1223, 0.5571, 0.9083], ["O", 0.1687, 0.875, 0.6459], ["O", 0.6923, 0.6609, 0.755], ["Pr", 0.2539, 0.5734, 0.6057], ["Pr", 0.8488, 0.582, 0.5214], ["Pr", 0.2597, 0.2402, 0.945], ["Pr", 0.6204, 0.8576, 0.6201], ["Pr", 0.3383, 0.954, 0.6662], ["O", 0.2219, 0.2371, 0.556], ["O", 0.3292, 0.9513, 0.8633], ["O", 0.1252, 0.4208, 0.6138], ["Pr", 0.6127, 0.5465, 0.5994], ["O", 0.5922, 0.015, 0.5627], ["O", 0.4794, 0.6189, 0.8707], ["O", 0.1556, 0.8007, 0.7425], ["O", 0.2637, 0.3355, 0.4833], ["O", 0.6666, 0.6747, 0.6619], ["Pr", 0.9338, 0.0517, 0.8286], ["O", 0.3118, 0.0317, 0.5953], ["O", 0.1314, 0.6241, 0.4532], ["O", 0.2697, 0.4505, 0.9582], ["Al", 0.3751, 0.0935, 0.8488], ["Pr", 0.8518, 0.7972, 0.9211], ["Al", 0.7249, 0.5307, 0.7833], ["O", 0.7511, 0.965, 0.9484], ["Pr", 0.8058, 0.4843, 0.8895], ["Al", 0.5526, 0.9947, 0.731], ["O", 0.1932, 0.5449, 0.5391]]}, "structure_after_r2scan": {"lattice_angstrom": [[11.592, 0.0, 0.0], [0.0, 11.592, 0.0], [0.0, 0.0, 33.359]], "sites_fractional": [["Ge", 0.0404, 0.0233, 0.4458], ["Ge", 0.2336, 0.2438, 0.4389], ["Ge", 0.0299, 0.5055, 0.4324], ["Ge", 0.2314, 0.7251, 0.4358], ["Ge", 0.5309, 0.9853, 0.4391], ["Ge", 0.7141, 0.2229, 0.4394], ["Ge", 0.5229, 0.5104, 0.4389], ["Ge", 0.732, 0.7299, 0.439], ["Ge", 0.129, 0.3654, 0.3897], ["Sn", 0.3809, 0.1162, 0.399], ["Ge", 0.1287, 0.8782, 0.397], ["Sn", 0.3826, 0.6209, 0.3914], ["Ge", 0.6179, 0.3634, 0.3938], ["Sn", 0.8802, 0.1194, 0.3992], ["Ge", 0.6403, 0.8725, 0.3911], ["Sn", 0.8747, 0.6178, 0.393], ["Ge", 0.9989, 0.2508, 0.3481], ["Ge", 0.2485, 0.9955, 0.3497], ["Ge", 0.0026, 0.7573, 0.3497], ["Ge", 0.2474, 0.4942, 0.347], ["Ge", 0.4962, 0.249, 0.3484], ["Ge", 0.7551, 0.9985, 0.3479], ["Ge", 0.5076, 0.7566, 0.3474], ["Ge", 0.7427, 0.4896, 0.3485], ["Ge", 0.125, 0.125, 0.3055], ["Ge", 0.375, 0.375, 0.3055], ["Ge", 0.125, 0.625, 0.3055], ["Ge", 0.375, 0.875, 0.3055], ["Ge", 0.625, 0.125, 0.3055], ["Ge", 0.875, 0.375, 0.3055], ["Ge", 0.625, 0.625, 0.3055], ["Ge", 0.875, 0.875, 0.3055], ["Ge", 0.0041, 0.9959, 0.2635], ["Ge", 0.2459, 0.2541, 0.2635], ["Ge", 0.0041, 0.4959, 0.2635], ["Ge", 0.2459, 0.7541, 0.2635], ["Ge", 0.5041, 0.9959, 0.2635], ["Ge", 0.7459, 0.2541, 0.2635], ["Ge", 0.5041, 0.4959, 0.2635], ["Ge", 0.7459, 0.7541, 0.2635], ["Ge", 0.125, 0.375, 0.2186], ["Sn", 0.375, 0.125, 0.2186], ["Ge", 0.125, 0.875, 0.2186], ["Sn", 0.375, 0.625, 0.2186], ["Ge", 0.625, 0.375, 0.2186], ["Sn", 0.875, 0.125, 0.2186], ["Ge", 0.625, 0.875, 0.2186], ["Sn", 0.875, 0.625, 0.2186], ["Ge", 0.0041, 0.2541, 0.1737], ["Ge", 0.2459, 0.9959, 0.1737], ["Ge", 0.0041, 0.7541, 0.1737], ["Ge", 0.2459, 0.4959, 0.1737], ["Ge", 0.5041, 0.2541, 0.1737], ["Ge", 0.7459, 0.9959, 0.1737], ["Ge", 0.5041, 0.7541, 0.1737], ["Ge", 0.7459, 0.4959, 0.1737], ["Ge", 0.125, 0.125, 0.1318], ["Ge", 0.375, 0.375, 0.1318], ["Ge", 0.125, 0.625, 0.1318], ["Ge", 0.375, 0.875, 0.1318], ["Ge", 0.625, 0.125, 0.1318], ["Ge", 0.875, 0.375, 0.1318], ["Ge", 0.625, 0.625, 0.1318], ["Ge", 0.875, 0.875, 0.1318], ["Ge", 0.0057, 0.995, 0.0881], ["Ge", 0.2416, 0.2577, 0.0886], ["Ge", 0.993, 0.5075, 0.0888], ["Ge", 0.2515, 0.7499, 0.0912], ["Ge", 0.5034, 0.9952, 0.0893], ["Ge", 0.7507, 0.248, 0.0893], ["Ge", 0.509, 0.4911, 0.0891], ["Ge", 0.7418, 0.7588, 0.0855], ["Ge", 0.1109, 0.3808, 0.0467], ["Sn", 0.379, 0.1296, 0.0448], ["Ge", 0.1393, 0.8754, 0.0471], ["Sn", 0.3767, 0.6188, 0.045], ["Ge", 0.636, 0.3738, 0.0449], ["Sn", 0.8704, 0.1157, 0.0404], ["Ge", 0.6114, 0.8763, 0.0391], ["Sn", 0.8734, 0.6377, 0.0367], ["Ge", 0.9737, 0.2803, 0.0012], ["Ge", 0.2758, 0.9756, 0.0007], ["Ge", 0.0423, 0.7521, 0.9986], ["Ge", 0.2187, 0.5146, 0.0035], ["Ge", 0.5264, 0.2424, 0.0001], ["Ge", 0.7127, 0.0192, 0.9935], ["Ge", 0.4692, 0.7606, 0.9944], ["Ge", 0.7604, 0.4785, 0.9956], ["O", 0.1024, 0.9358, 0.8012], ["Al", 0.3771, 0.4556, 0.7013], ["O", 0.2081, 0.3406, 0.8061], ["O", 0.6836, 0.5022, 0.9519], ["Al", 0.1689, 0.682, 0.5238], ["O", 0.0287, 0.0831, 0.8872], ["Pr", 0.4902, 0.477, 0.9169], ["O", 0.0229, 0.7131, 0.5179], ["O", 0.9123, 0.3637, 0.6759], ["Pr", 0.4774, 0.7074, 0.5089], ["O", 0.0136, 0.5287, 0.8479], ["Pr", 0.2339, 0.21, 0.7453], ["O", 0.5125, 0.492, 0.6811], ["O", 0.7843, 0.7542, 0.4879], ["O", 0.2379, 0.7403, 0.5678], ["O", 0.6344, 0.2347, 0.5356], ["Al", 0.5871, 0.0973, 0.5208], ["O", 0.2197, 0.122, 0.6811], ["O", 0.2638, 0.4221, 0.6677], ["Pr", 0.6252, 0.183, 0.6497], ["O", 0.0907, 0.5661, 0.7539], ["Pr", 0.0959, 0.3657, 0.5305], ["Pr", 0.0536, 0.7073, 0.8203], ["O", 0.4585, 0.2191, 0.6042], ["O", 0.6251, 0.0987, 0.4659], ["Al", 0.2137, 0.6541, 0.7499], ["Al", 0.4621, 0.0721, 0.5836], ["Pr", 0.8879, 0.2082, 0.7213], ["O", 0.2269, 0.042, 0.9563], ["Pr", 0.3856, 0.5017, 0.8104], ["O", 0.5216, 0.0993, 0.8549], ["O", 0.4283, 0.8899, 0.7343], ["Pr", 0.4916, 0.7842, 0.8836], ["Pr", 0.7424, 0.762, 0.8177], ["O", 0.8531, 0.6814, 0.5805], ["Pr", 0.1544, 0.9249, 0.9014], ["O", 0.8194, 0.432, 0.7572], ["Pr", 0.0199, 0.0019, 0.6495], ["O", 0.612, 0.6369, 0.453], ["O", 0.4496, 0.7812, 0.649], ["O", 0.8623, 0.2696, 0.893], ["Al", 0.2315, 0.3111, 0.8559], ["O", 0.9832, 0.4615, 0.4795], ["O", 0.0751, 0.6732, 0.6211], ["O", 0.9896, 0.9999, 0.7219], ["O", 0.8833, 0.3523, 0.5461], ["Pr", 0.2523, 0.2442, 0.6256], ["O", 0.9156, 0.6044, 0.9247], ["O", 0.691, 0.2701, 0.7107], ["Pr", 0.5533, 0.249, 0.7567], ["Pr", 0.6799, 0.1733, 0.8985], ["Al", 0.9239, 0.6928, 0.6277], ["O", 0.1312, 0.631, 0.9826], ["O", 0.9139, 0.8272, 0.8556], ["O", 0.3396, 0.0922, 0.7959], ["O", 0.0681, 0.1465, 0.6], ["O", 0.6266, 0.3588, 0.8882], ["Pr", 0.9112, 0.2876, 0.613], ["Al", 0.0429, 0.8917, 0.7535], ["O", 0.9006, 0.6079, 0.6721], ["Pr", 0.0031, 0.3981, 0.7924], ["O", 0.7629, 0.5648, 0.8272], ["Pr", 0.8135, 0.7746, 0.707], ["O", 0.3805, 0.3446, 0.7382], ["O", 0.4662, 0.4958, 0.4868], ["O", 0.503, 0.8867, 0.4766], ["O", 0.6853, 0.7461, 0.8843], ["Al", 0.146, 0.8019, 0.6043], ["O", 0.1505, 0.7322, 0.8815], ["O", 0.934, 0.204, 0.7916], ["O", 0.5609, 0.8655, 0.822], ["O", 0.3333, 0.5886, 0.726], ["O", 0.4518, 0.2981, 0.9584], ["O", 0.6855, 0.4757, 0.5398], ["Pr", 0.4219, 0.3224, 0.5334], ["O", 0.8714, 0.3779, 0.9798], ["O", 0.5725, 0.4427, 0.7851], ["O", 0.6263, 0.1435, 0.975], ["O", 0.7092, 0.3686, 0.627], ["O", 0.1133, 0.3216, 0.8899], ["O", 0.2883, 0.1792, 0.8759], ["O", 0.1394, 0.1356, 0.4625], ["Pr", 0.9097, 0.8547, 0.538], ["O", 0.2689, 0.7438, 0.4875], ["Al", 0.7393, 0.338, 0.5272], ["O", 0.2701, 0.6754, 0.7993], ["O", 0.0703, 0.3158, 0.7311], ["Pr", 0.5166, 0.6975, 0.7048], ["O", 0.0313, 0.836, 0.9551], ["O", 0.9182, 0.8088, 0.7692], ["O", 0.5633, 0.7057, 0.5673], ["O", 0.7619, 0.3198, 0.4748], ["O", 0.007, 0.9801, 0.4946], ["O", 0.6141, 0.0523, 0.773], ["O", 0.6477, 0.8834, 0.706], ["Al", 0.0013, 0.2244, 0.9051], ["Pr", 0.7399, 0.4707, 0.6888], ["Pr", 0.1806, 0.0562, 0.5481], ["O", 0.5029, 0.1075, 0.7053], ["O", 0.0597, 0.907, 0.5794], ["Pr", 0.3088, 0.8859, 0.79], ["O", 0.4372, 0.1128, 0.5291], ["O", 0.3325, 0.4118, 0.8737], ["O", 0.5243, 0.0094, 0.6294], ["O", 0.7409, 0.0336, 0.8473], ["Pr", 0.0639, 0.4788, 0.6876], ["O", 0.0463, 0.2332, 0.9574], ["O", 0.842, 0.1317, 0.6526], ["Al", 0.6081, 0.0104, 0.8232], ["O", 0.4933, 0.69, 0.9491], ["O", 0.8883, 0.8358, 0.6443], ["O", 0.4121, 0.4677, 0.5816], ["O", 0.3677, 0.8692, 0.9776], ["Pr", 0.1041, 0.5572, 0.9095], ["O", 0.1796, 0.8744, 0.648], ["O", 0.693, 0.643, 0.7511], ["Pr", 0.2425, 0.5485, 0.603], ["Pr", 0.8534, 0.5733, 0.5223], ["Pr", 0.2566, 0.2455, 0.9415], ["Pr", 0.6171, 0.8359, 0.6164], ["Pr", 0.3527, 0.9579, 0.6649], ["O", 0.2414, 0.2481, 0.5545], ["O", 0.3317, 0.9379, 0.8627], ["O", 0.0979, 0.3998, 0.6065], ["Pr", 0.5913, 0.5251, 0.6026], ["O", 0.6086, 0.9993, 0.5595], ["O", 0.4689, 0.6051, 0.8621], ["O", 0.1619, 0.7975, 0.7421], ["O", 0.2641, 0.3303, 0.4794], ["O", 0.67, 0.6643, 0.6579], ["Pr", 0.9347, 0.0404, 0.8276], ["O", 0.3159, 0.0292, 0.5954], ["O", 0.1349, 0.6106, 0.445], ["O", 0.2504, 0.4509, 0.9568], ["Al", 0.3713, 0.0824, 0.8479], ["Pr", 0.8458, 0.795, 0.9186], ["Al", 0.7086, 0.5125, 0.7813], ["O", 0.7518, 0.9696, 0.9465], ["Pr", 0.8004, 0.4735, 0.8884], ["Al", 0.5537, 0.9811, 0.7302], ["O", 0.1866, 0.5354, 0.5361]]}, "definitions": "The barrier for holes is the channel's valence edge less the insulator's, and that for electrons is the insulator's conduction edge less the channel's. By our own rule, the glass's valence edge passes over one filled level for every 20 anions, which in oxides usually puts it 0.2 to 0.7 eV under the highest, and with nitrogen can put it further. Its conduction edge passes over up to as many empty levels that are spread over fewer than ten atoms.", "notes_on_the_results": {"caveats": ["The channel has next to no gap in this calculation, and any that the real one has would lower the barrier for electrons."]}, "run_times": ["r²SCAN and HSE06 on the channel's crystal in our DFT code (8 atoms): 55 s on 16 vCPUs (Intel Xeon).", "melt, quench and vibrations of the glass with PET-MAD, 6 runs (100 atoms): 1,704 to 2,248 s each on 4 vCPUs (AMD EPYC).", "r²SCAN relaxation of the glass in our DFT code, 6 runs (100 atoms): 174 to 504 s each on 16 vCPUs (AMD EPYC).", "levels of the glass in our DFT code, once with HSE06 and twice with dielectric-dependent PBE0, 6 runs (100 atoms): 369 to 970 s each on 16 vCPUs (AMD EPYC, Intel Xeon).", "melt and quench of the insulator on the channel with PET-MAD, 10 runs (229 atoms): 411 to 1,813 s each on 16 vCPUs (AMD EPYC, Intel Xeon).", "r²SCAN relaxation of the stack in our DFT code, 10 runs (229 atoms): 398 to 864 s each on 16 vCPUs (AMD EPYC, Intel Xeon)."]}